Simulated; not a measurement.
{"formula": "YbVO4", "space_group": "I4_1/amd", "property": "relaxed structure and ground state", "method": {"name": "PBE", "program": "dft", "in_general": "The crystal is relaxed with density functional theory in a plane-wave PAW code, using PBE, a GGA functional, with spin. DFT starts from a learned potential's guess (PET-MAD or PET-OMat) where that lies near the starting structure, and from the starting structure too where the guess goes far. A few collinear magnetic orders are tried wherever a moment survives, and the relaxation keeps the starting symmetry unless such an order lowers it. All this is at 0 K, for perfectly ordered crystals, without zero-point energy, spin–orbit coupling, a Hubbard U or long-range dispersion forces.", "caveats": ["The ground state's runs didn't search the filling of the open d or f shell, so a state of lower energy, perhaps with a gap, may have been missed."]}, "notes": ["Yb's 4f electrons are in the valence. Functionals often place such levels poorly, and we haven't tested PBE on them."], "caution": "Some of these results are doubtful; see the notes after them.", "values": {"volume_Å3_per_atom": 13.38, "density_g_per_cm3": 5.96, "formation_energy_eV_per_atom": -2.721, "band_gap_eV": 0.0, "magnetic_order": "ferromagnetic", "net_spin_moment_μB_per_formula_unit": 1.0, "largest_atomic_spin_moment_μB": 0.81}, "structure": {"origin_choice": 2, "cell": {"a": 7.144, "c": 6.29}, "sites": [["Yb", "4a", 0, 0.75, 0.125], ["V", "4b", 0, 0.25, 0.375], ["O", "16h", 0, 0.064, 0.2017]], "relaxed_in": "PBE", "starting_structure": "a calculated one from the Materials Project", "before_relaxation": {"space_group": "I4_1/amd", "origin_choice": 2, "cell": {"a": 7.285, "c": 6.414}, "sites": [["Yb", "4a", 0, 0.75, 0.125], ["V", "4b", 0, 0.25, 0.375], ["O", "16h", 0, 0.0632, 0.2066]]}}, "notes_on_the_results": {"notes": ["Relaxed YbVO₄: space group I4_1/amd, 12 atoms in the primitive cell, 13.38 Å³ per atom, 5.96 g/cm³", "Neighbours: Yb has 8 O (4 at 2.29 and 4 at 2.45 Å) [distorted YbO₈ triangular dodecahedron]. V has 4 O at 1.72 Å [VO₄ tetrahedron, angles 101 to 114°]. O has 1 V at 1.72 Å and 2 Yb at 2.29 and 2.45 Å. The shortest Yb–V distance is 3.15 Å, Yb–Yb 3.90 Å and V–V 3.90 Å.", "Formation energy: −2.721 eV per atom, from fcc Yb (space group Fm-3m), bcc V (space group Im-3m) and O₂ molecules.", "Magnetism: ferromagnetic, with a net moment of 1.00 μB per formula unit (μ₀M = 0.145 T). The moments within atomic spheres, whose radii are about 0.4 of each atom's shortest bond and so grow with it, are Yb 0.81, O 0.04 μB.", "This is the lowest state found from 20 collinear starts. On one structure close to the final one, rougher runs with fewer k-points give the states these energies in meV per Yb, by the share of Yb–Yb pairs that are opposed: parallel, 0; 1/4 at 3.90 Å and 3/4 at 5.92 Å, +11.0; 3/4 at 3.90 Å and 1/4 at 5.92 Å, +12.5; half at 3.90 Å and half at 5.92 Å, +17.0; all at 3.90 Å and all at 5.92 Å, +20. With each relaxed and with the full k-points, the best other state (1/4 at 3.90 Å and 1/4 at 5.92 Å) lies 7.7 meV per Yb higher.", "The starting symmetry leaves electrons in a partly filled degenerate level, so strains that split it were tried too, and led to this state.", "Spin–orbit coupling, which is left out here, splits an f shell's levels by itself, so the real crystal may have no such gain and no such distortion.", "Band gap (PBE): none, so it is a metal. The density of states at the Fermi level, averaged over about 0.1 eV, is 1.79 per eV per atom. Its spin polarisation is 100%, in favour of the minority spin. It is a half-metal: the majority spin has a gap of 3.03 eV, with the Fermi level 0.39 eV above the gap's lower edge."]}, "run_times": {"this_calculation": ["PBE single point, 20 runs: from 3 s (12 atoms, 5×5×5 k-mesh, light settings) to 3.0 min (12 atoms, 108 k-points, spin-polarised, light settings) on 4 vCPUs (AMD EPYC), summing to 15 min.", "PBE single point, 8 runs (spin-polarised): from 10 s (24 atoms, 64 k-points, light settings) to 6.0 min (48 atoms, 32 k-points, light settings) on 16 vCPUs, summing to 11 min.", "PBE single point (24 atoms, 288 k-points, spin-polarised): 3.1 min on 32 vCPUs (AMD EPYC).", "PBE relaxation, 9 runs (spin-polarised): from 18 s (12 atoms, 576 k-points, 2 steps) to 15 min (24 atoms, 128 k-points, 6 steps) on 16 vCPUs, summing to 51 min.", "PBE relaxation, with its SCF unconverged, 2 runs (24 atoms, 128 k-points, spin-polarised): 80 s to 1.9 min each on 16 vCPUs (AMD EPYC).", "PBE single point with band energies, 2 runs (12 atoms, 576 k-points, spin-polarised): 81 s (bands at 228 k-points) and 1.9 min (bands at 11 k-points) on 16 vCPUs (AMD EPYC).", "Together these used 21 vCPU-hours."]}}